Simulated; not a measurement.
{"formula": "V2CuAl", "space_group": "P2_1/m", "property": "orbital make-up of the electronic states", "method": {"name": "r²SCAN, with Löwdin's projections of the states", "program": "our DFT code", "known_error": "In our tests on 61 crystals, our DFT code and VASP agreed within 0.05 eV on a centre and 1 point on a share nine times in ten, but another choice of orbitals often changes a share by 10 to 60% of itself, and typically moves a centre by 0.1 eV, or by 0.3 for an early metal's d and 0.7 for a metal's p."}, "notes": ["Our DFT code projects the states on free atoms' orbitals, made orthogonal by Löwdin's method, and our own script averages over energy, so counts and shares are approximate.", "A shell's centre is the mean energy of the middle 80% of its filled states, over all its element's atoms, and its marks are the means around their 10% and 90% points. Its count includes its share of the bonds, so a formally empty shell has one too.", "Energies are from the Fermi level, and states are counted down to −12 eV, or −17 for V 3d and Al 3p. A shell may have gaps between its marks, so its centre is a mean and needn't be a level. Weight in a distant band can pull a mark far out, and the centre too.", "Densities of states are of both spins, and are converged to about 5%, except beside narrow peaks and in dips. Those at the Fermi level are averaged over about 0.1 eV, so beside a steep edge they take in its tail.", "The rest of the states lies in shells that aren't named, such as most elements' outer s, or in no orbital, as between the atoms. Most metals' empty p shells aren't projected on, so their neighbours' counts and shares take in part of that weight."], "structure": {"cell": {"a": 3.975, "b": 3.137, "c": 8.455, "beta": 91.35}, "sites": [["V", "2e", 0.0061, 0.25, 0.1186], ["V", "2e", 0.4938, 0.25, 0.8753], ["Cu", "2e", 0.5242, 0.25, 0.3786], ["Al", "2e", 0.9771, 0.25, 0.6299]], "relaxed_in": "r²SCAN", "starting_structure": "a calculated one from the Alexandria database"}, "values": {"filled_shells": {"V 3d": {"electrons_per_atom": 4.0, "centre_eV": -1.57, "lower_mark_eV": -3.3, "upper_mark_eV": -0.4}, "Cu 3d": {"electrons_per_atom": 9.7, "centre_eV": -3.82, "lower_mark_eV": -4.8, "upper_mark_eV": -2.6}, "Al 3p": {"electrons_per_atom": 2.6, "centre_eV": -3.8, "lower_mark_eV": -7.6, "upper_mark_eV": -0.9}}, "states_at_the_fermi_level_per_eV_per_atom": 0.54, "mean_states_per_eV_per_atom_in_ranges_from_the_fermi_level": {"−1.5 to 0 eV": 0.91, "−0.3 to 0 eV": 0.58, "0 to 0.3 eV": 0.66, "0 to 1.5 eV": 0.63}, "shares_at_the_fermi_level_percent": {"V 3d": 75, "Al 3p": 9, "Cu 3d": 4, "the rest": 11}, "states_at_the_fermi_level_per_eV_per_atom_of_its_element": {"V 3d": 0.81, "Cu 3d": 0.084, "Al 3p": 0.2}}, "ground_state": {"method": "r²SCAN", "program": "our DFT code", "energy_above_hull_meV_per_atom": 80, "magnetic_order": "none"}, "notes_on_the_results": {"notes": ["Within 1.5 eV of the Fermi level the density of states, per eV and atom and averaged over about 0.1 eV, is highest (1.21) at −1.25 eV. It stays above half of that from −1.93 to −0.18 eV, which reaches beyond those 1.5 eV. Within 1.5 eV of the Fermi level it is lowest (0.40) at +0.65 eV."]}, "run_times": {"this_property": ["Our DFT code, r²SCAN single point with density of states (8 atoms, 495 k-points, 2,856-point k-mesh for the density of states): 24 s on 16 vCPUs (AMD EPYC)."]}}